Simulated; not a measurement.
{"series": "Fe_W in monolayer WSe₂", "what_changes": "the biaxial strain", "about": "These values are gathered from the members' own records, and the series may have further members that aren't given here. A pair of members is compared in the methods that have both. The methods disagree on it if two put it in opposite orders, each by more than any stated margin, and it's otherwise too close to tell if one is within that margin. Signs are counted likewise. A percentage is null where the mean size is within the margin. Agreement between methods doesn't show that they're right.", "quantities": [{"quantity": "the neutral defect's formation energy, with every element from its own phase, in eV", "methods_and_checks": ["Plane-wave DFT, of single defects or pairs in free-standing monolayers, in cells of 72 to 252 sites at Γ, with no spin–orbit coupling. Each charge's lowest shape and spin was searched for, and charged cells are corrected to a lone defect. HSE06, r²SCAN+rVV10 and rev-vdW-DF2 are relaxed on their own lattices. The screened hybrid, whose exact exchange follows the sheet's screening, is a single point on HSE06's structure. X_Y is X on a site of Y, v a vacancy, ad an adatom and i an interstitial. The levels missed their lab check, by about 15% of the gap against 12 that were measured on substrates, and ordered those no better than chance. HSE06's type of doping was right in 24 of 26 cases. No formation energy was checked against a measurement."], "members": [{"member": "-2%", "note": "Its reservoir is a metal that HSE06 suits poorly.", "HSE06": 2.87, "r²SCAN+rVV10": 2.67, "rev-vdW-DF2": 2.15}, {"member": "0%", "note": "Its reservoir is a metal that HSE06 suits poorly.", "HSE06": 2.67, "r²SCAN+rVV10": 2.67, "rev-vdW-DF2": 2.18}, {"member": "+2%", "note": "Its reservoir is a metal that HSE06 suits poorly.", "HSE06": 2.41, "r²SCAN+rVV10": 2.47, "rev-vdW-DF2": 2.15}, {"member": "+4%", "note": "Its reservoir is a metal that HSE06 suits poorly.", "HSE06": 2.11, "r²SCAN+rVV10": 2.23, "rev-vdW-DF2": 2.07}], "agreement": {"margin": 0.1, "all methods": {"on_each_member's_sign": {"agree": 4, "disagree": 0}, "on_each_pair's_order": {"agree": 1, "disagree": 0, "too_close_to_tell": 5}}, "r²SCAN+rVV10 against HSE06": {"on_each_member's_sign": {"agree": 4, "disagree": 0}, "on_each_pair's_order": {"agree": 5, "disagree": 0, "too_close_to_tell": 1}, "mean_difference": -0.005, "mean_absolute_difference_as_percent_of_the_mean_size": 3.8, "mean_absolute_difference_in_changes_between_members_as_percent_of_their_mean_size": 40.2}, "rev-vdW-DF2 against HSE06": {"on_each_member's_sign": {"agree": 4, "disagree": 0}, "on_each_pair's_order": {"agree": 1, "disagree": 0, "too_close_to_tell": 5}, "mean_difference": -0.378, "mean_absolute_difference_as_percent_of_the_mean_size": 15.0, "mean_absolute_difference_in_changes_between_members_as_percent_of_their_mean_size": 89.4}}}, {"quantity": "the (+1/0) level, in eV above the middle of each method's own gap", "methods_and_checks": ["Plane-wave DFT, of single defects or pairs in free-standing monolayers, in cells of 72 to 252 sites at Γ, with no spin–orbit coupling. Each charge's lowest shape and spin was searched for, and charged cells are corrected to a lone defect. HSE06, r²SCAN+rVV10 and rev-vdW-DF2 are relaxed on their own lattices. The screened hybrid, whose exact exchange follows the sheet's screening, is a single point on HSE06's structure. X_Y is X on a site of Y, v a vacancy, ad an adatom and i an interstitial. The levels missed their lab check, by about 15% of the gap against 12 that were measured on substrates, and ordered those no better than chance. HSE06's type of doping was right in 24 of 26 cases. No formation energy was checked against a measurement."], "members": [{"member": "-2%", "note": "HSE06's gap is 2.15 eV.", "HSE06": -0.93, "screened hybrid": -0.74, "r²SCAN+rVV10": -0.58, "rev-vdW-DF2": -0.41}, {"member": "0%", "note": "HSE06's gap is 2.08 eV.", "HSE06": -1.02, "screened hybrid": -0.82, "r²SCAN+rVV10": -0.59, "rev-vdW-DF2": -0.5}, {"member": "+2%", "note": "HSE06's gap is 1.79 eV.", "HSE06": -0.97, "screened hybrid": -0.78, "r²SCAN+rVV10": -0.62, "rev-vdW-DF2": -0.45}, {"member": "+4%", "note": "HSE06's gap is 1.49 eV. At the charge +1, r²SCAN+rVV10 has another shape or spin than HSE06, and rev-vdW-DF2 starts from that.", "HSE06": -0.88, "screened hybrid": -0.88, "r²SCAN+rVV10": -0.65, "rev-vdW-DF2": -0.64}], "agreement": {"margin": 0.1, "all methods": {"on_each_member's_sign": {"agree": 4, "disagree": 0}, "on_each_pair's_order": {"agree": 0, "disagree": 1, "too_close_to_tell": 5}}, "screened hybrid against HSE06": {"on_each_member's_sign": {"agree": 4, "disagree": 0}, "on_each_pair's_order": {"agree": 0, "disagree": 0, "too_close_to_tell": 6}, "mean_difference": 0.145, "mean_absolute_difference_as_percent_of_the_mean_size": 15.3, "mean_absolute_difference_in_changes_between_members_as_percent_of_their_mean_size": null}, "r²SCAN+rVV10 against HSE06": {"on_each_member's_sign": {"agree": 4, "disagree": 0}, "on_each_pair's_order": {"agree": 0, "disagree": 0, "too_close_to_tell": 6}, "mean_difference": 0.34, "mean_absolute_difference_as_percent_of_the_mean_size": 35.8, "mean_absolute_difference_in_changes_between_members_as_percent_of_their_mean_size": null}, "rev-vdW-DF2 against HSE06": {"on_each_member's_sign": {"agree": 4, "disagree": 0}, "on_each_pair's_order": {"agree": 0, "disagree": 1, "too_close_to_tell": 5}, "mean_difference": 0.45, "mean_absolute_difference_as_percent_of_the_mean_size": 47.4, "mean_absolute_difference_in_changes_between_members_as_percent_of_their_mean_size": null}}}, {"quantity": "the (0/-1) level, in eV above the middle of each method's own gap", "methods_and_checks": ["Plane-wave DFT, of single defects or pairs in free-standing monolayers, in cells of 72 to 252 sites at Γ, with no spin–orbit coupling. Each charge's lowest shape and spin was searched for, and charged cells are corrected to a lone defect. HSE06, r²SCAN+rVV10 and rev-vdW-DF2 are relaxed on their own lattices. The screened hybrid, whose exact exchange follows the sheet's screening, is a single point on HSE06's structure. X_Y is X on a site of Y, v a vacancy, ad an adatom and i an interstitial. The levels missed their lab check, by about 15% of the gap against 12 that were measured on substrates, and ordered those no better than chance. HSE06's type of doping was right in 24 of 26 cases. No formation energy was checked against a measurement."], "members": [{"member": "-2%", "note": "HSE06's gap is 2.15 eV.", "HSE06": 0.22, "screened hybrid": 0.25, "r²SCAN+rVV10": 0.38, "rev-vdW-DF2": 0.61}, {"member": "0%", "note": "HSE06's gap is 2.08 eV.", "HSE06": 0.21, "screened hybrid": 0.25, "r²SCAN+rVV10": 0.24, "rev-vdW-DF2": 0.43}, {"member": "+2%", "note": "HSE06's gap is 1.79 eV.", "HSE06": 0.32, "screened hybrid": 0.34, "r²SCAN+rVV10": 0.35, "rev-vdW-DF2": 0.81}, {"member": "+4%", "note": "HSE06's gap is 1.49 eV.", "HSE06": 0.38, "screened hybrid": 0.39, "r²SCAN+rVV10": 0.36, "rev-vdW-DF2": 0.77}], "agreement": {"margin": 0.1, "all methods": {"on_each_member's_sign": {"agree": 4, "disagree": 0}, "on_each_pair's_order": {"agree": 1, "disagree": 0, "too_close_to_tell": 5}}, "screened hybrid against HSE06": {"on_each_member's_sign": {"agree": 4, "disagree": 0}, "on_each_pair's_order": {"agree": 2, "disagree": 0, "too_close_to_tell": 4}, "mean_difference": 0.025, "mean_absolute_difference_as_percent_of_the_mean_size": 8.8, "mean_absolute_difference_in_changes_between_members_as_percent_of_their_mean_size": 16.4}, "r²SCAN+rVV10 against HSE06": {"on_each_member's_sign": {"agree": 4, "disagree": 0}, "on_each_pair's_order": {"agree": 2, "disagree": 0, "too_close_to_tell": 4}, "mean_difference": 0.05, "mean_absolute_difference_as_percent_of_the_mean_size": 21.2, "mean_absolute_difference_in_changes_between_members_as_percent_of_their_mean_size": 88.5}, "rev-vdW-DF2 against HSE06": {"on_each_member's_sign": {"agree": 4, "disagree": 0}, "on_each_pair's_order": {"agree": 3, "disagree": 0, "too_close_to_tell": 3}, "mean_difference": 0.372, "mean_absolute_difference_as_percent_of_the_mean_size": 131.9, "mean_absolute_difference_in_changes_between_members_as_percent_of_their_mean_size": 132.8}}}]}